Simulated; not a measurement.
{"material": "amorphous Al₅₄Na₂₅P₁₁Si₁₀ oxide", "family": "silicate glasses and oxynitrides", "design": {"base": "Al", "second": "Si", "second_percent": 10, "third": "P", "third_percent": 11, "fourth": "Na", "fourth_percent": 25, "nitrogen": 0}, "nominal_atomic_percent": {"Al": 22.41, "Na": 10.37, "O": 58.51, "P": 4.56, "Si": 4.15}, "method": "One cell of this glass, which learned potentials quenched from the melt and DFT then relaxed. One cell's values scatter about the glass's. Springs kept the hot anions from pairing. So fast a quench leaves more disorder than a real glass has, and the composition may really crystallise or unmix. VASP then calculated the cells in r²SCAN+rVV10 at one k-point, without spin. A cell counts as relaxed if no force is over 0.15 eV/Å. A learned potential proposes how the ions follow a strain or a field, and directions in which it slides are pinned. That can leave one cell's modulus a fifth too high. The moduli are Voigt's averages, an upper bound. Neighbours are counted within 1.32 times the cation's usual distance to its three nearest anions, and their means are over the cations. The mean bond length averages each kind of bond's median. The formation energy is from the elements' crystals and molecules, whose runs had their own cutoff and k-meshes, with no correction. The electrons' responses are plain r²SCAN's. The spectrum is of independent electrons on a finer mesh, with the empty bands raised by HSE06's shift. Tauc's line is fitted where α is 30,000 to 200,000 per cm, and no gap is given where it ends well below the cells' lowest transitions. The index is at 633 nm, from ε∞ in a finite field, with that spectrum's dispersion.", "check_against_measurements": {"summary": "Against measurements on dense films and bulk glasses of oxides and oxynitrides, this method's mean error, and its root-mean-square error in a change, were: density 1% low and 5% (45 cases); Young's modulus 18% low and 21% (29 cases); index 1% high and 3% (34 cases); dielectric constant κ 3% low and 37% (76 cases); Tauc gap 13% low and 23% (31 cases, and 1 with no value). Over amorphous materials of all sorts, they were 1% high and 2% for 50 bond lengths, and 1% high and 13% for 53 coordination numbers. No formation energy or thermal conductivity was compared.", "properties": {"density": {"bar": "met", "least_change_taken_as_resolved": "12%"}, "Young's modulus": {"bar": "missed, with an error in a change of 21% (23% among films), against a bar of 11% and 64% for predicting no change", "least_change_taken_as_resolved": "26%"}, "refractive index": {"bar": "missed, with an error in a change of 4.1% among films, against a bar of 3.5% and 19% for predicting no change", "least_change_taken_as_resolved": "7%"}, "dielectric constant κ": {"bar": "missed, with an error in a change of 37% (45% among films), against a bar of 15% and 90% for predicting no change", "least_change_taken_as_resolved": "45%"}, "Tauc gap": {"bar": "missed, with an error in a change of 23%, against a bar of 9% and 39% for predicting no change", "least_change_taken_as_resolved": "26%"}, "mean bond length": {"bar": "missed, with an error in a change of 2.7% among films, against a bar of 2% and 22% for predicting no change", "least_change_taken_as_resolved": "4%"}, "mean coordination number": {"bar": "missed, with an error in a change of 13% (15% among films), against a bar of 10% and 69% for predicting no change", "least_change_taken_as_resolved": "17%"}}}, "atoms_in_the_cell": {"Al": 23, "Na": 10, "O": 60, "P": 5, "Si": 4}, "density_g_per_cm3": 2.675, "youngs_modulus_gpa": 79.386, "mean_coordination": 4.667, "mean_bond_length_angstrom": 1.978, "formation_energy_ev_per_atom": -2.925, "static_dielectric_constant": 6.937, "refractive_index": 1.556, "tauc_gap_ev": 5.864, "bulk_modulus_gpa": 53.63, "shear_modulus_gpa": 31.671, "electronic_dielectric_constant": 2.389, "hse06_gap_between_levels_at_gamma_ev": 5.541, "failures": [], "structure_from_the_learned_potential": {"cubic_cell_side_angstrom": 10.891, "positions_angstrom": {"Al": [[1.686, 10.452, 2.873], [6.831, 2.446, 2.999], [5.424, 2.735, 6.216], [2.333, 5.705, 10.605], [7.424, 8.63, 6.608], [2.579, 9.977, 5.166], [7.228, 8.764, 3.647], [2.683, 1.712, 6.8], [5.231, 1.577, 1.091], [5.057, 6.12, 1.392], [9.282, 7.281, 2.232], [3.384, 0.897, 9.457], [10.161, 5.169, 10.051], [0.05, 2.719, 5.592], [3.655, 1.814, 3.768], [9.65, 4.06, 2.039], [6.156, 5.694, 6.009], [9.257, 8.341, 9.031], [8.747, 0.446, 9.641], [7.783, 5.412, 3.325], [8.14, 3.283, 5.357], [7.238, 4.23, 0.326], [1.043, 7.07, 8.418]], "Na": [[0.938, 2.676, 9.095], [4.511, 9.266, 1.471], [3.209, 5.567, 6.496], [5.902, 0.01, 5.062], [1.298, 7.639, 3.796], [4.765, 4.05, 9.12], [10.519, 9.056, 5.985], [9.773, 0.349, 4.014], [8.97, 6.089, 6.912], [2.415, 5.031, 2.615]], "O": [[3.37, 2.238, 8.342], [7.828, 9.461, 5.082], [8.596, 0.386, 0.494], [9.231, 1.985, 8.934], [4.944, 6.387, 4.98], [3.171, 0.111, 3.745], [3.864, 1.39, 0.141], [4.096, 6.906, 2.641], [10.427, 4.462, 5.575], [5.498, 8.818, 3.711], [5.299, 4.369, 6.807], [7.2, 3.332, 9.56], [1.122, 2.454, 6.883], [3.214, 8.354, 4.854], [10.472, 6.94, 5.147], [10.284, 6.871, 9.324], [7.583, 8.188, 9.662], [7.932, 9.477, 2.144], [5.935, 7.578, 0.636], [6.915, 5.76, 10.208], [8.962, 8.568, 7.386], [6.553, 2.767, 1.127], [0.911, 4.672, 10.241], [4.722, 10.707, 8.968], [1.009, 8.846, 10.573], [0.911, 0.814, 1.983], [6.892, 7.005, 6.802], [0.888, 5.993, 7.025], [0.866, 2.063, 4.219], [0.898, 8.805, 8.039], [2.523, 6.576, 9.118], [1.631, 6.66, 1.049], [10.689, 8.25, 2.027], [6.103, 9.714, 7.142], [9.555, 5.63, 2.739], [2.72, 2.771, 2.658], [7.815, 3.262, 7.159], [7.876, 7.214, 3.347], [1.663, 5.529, 4.695], [6.171, 0.008, 1.064], [5.162, 1.746, 2.877], [9.356, 2.071, 5.372], [1.699, 0.237, 9.38], [3.931, 5.238, 0.376], [9.343, 4.433, 8.646], [5.801, 1.272, 7.185], [7.78, 0.914, 2.803], [7.529, 4.993, 5.053], [9.057, 4.365, 0.401], [0.298, 3.402, 1.967], [9.988, 10.048, 9.411], [7.202, 0.141, 8.934], [6.586, 2.528, 4.845], [2.236, 9.101, 1.926], [6.551, 5.222, 1.925], [3.848, 2.316, 5.465], [0.962, 9.877, 4.385], [2.806, 10.888, 6.566], [8.269, 3.548, 3.097], [8.499, 7.104, 0.677]], "P": [[8.366, 3.24, 8.572], [7.617, 10.873, 1.589], [7.204, 7.174, 10.746], [0.426, 5.75, 5.54], [5.932, 0.019, 8.076]], "Si": [[1.174, 2.268, 2.654], [4.436, 7.614, 4.08], [0.802, 9.818, 9.307], [1.161, 8.185, 1.134]]}}, "structure_relaxed_by_dft": {"cubic_cell_side_angstrom": 10.885, "positions_angstrom": {"Al": [[1.686, 10.44, 2.868], [6.832, 2.447, 3.001], [5.418, 2.733, 6.223], [2.333, 5.688, 10.594], [7.429, 8.631, 6.6], [2.574, 9.969, 5.168], [7.224, 8.755, 3.648], [2.685, 1.712, 6.797], [5.229, 1.577, 1.094], [5.05, 6.114, 1.394], [9.275, 7.281, 2.241], [3.384, 0.898, 9.453], [10.153, 5.162, 10.046], [0.039, 2.714, 5.588], [3.665, 1.806, 3.771], [9.648, 4.055, 2.037], [6.15, 5.689, 6.004], [9.247, 8.333, 9.034], [8.746, 0.449, 9.626], [7.781, 5.405, 3.329], [8.129, 3.275, 5.368], [7.228, 4.231, 0.326], [1.036, 7.061, 8.416]], "Na": [[0.945, 2.68, 9.076], [4.52, 9.253, 1.463], [3.212, 5.599, 6.508], [5.955, 0.036, 5.051], [1.308, 7.629, 3.789], [4.754, 4.059, 9.108], [10.513, 9.041, 5.985], [9.746, 0.339, 4.048], [8.967, 6.1, 6.904], [2.41, 5.031, 2.613]], "O": [[3.378, 2.238, 8.335], [7.839, 9.464, 5.076], [8.594, 0.363, 0.484], [9.219, 1.999, 8.94], [4.936, 6.374, 4.972], [3.165, 0.109, 3.749], [3.86, 1.388, 0.146], [4.087, 6.904, 2.636], [10.426, 4.46, 5.568], [5.495, 8.813, 3.716], [5.295, 4.369, 6.808], [7.184, 3.336, 9.559], [1.121, 2.442, 6.871], [3.205, 8.345, 4.855], [10.471, 6.933, 5.128], [10.277, 6.867, 9.327], [7.572, 8.186, 9.666], [7.923, 9.472, 2.148], [5.925, 7.572, 0.642], [6.909, 5.76, 10.212], [8.96, 8.548, 7.387], [6.546, 2.773, 1.131], [0.91, 4.662, 10.223], [4.725, 10.709, 8.955], [1.0, 8.841, 10.56], [0.931, 0.81, 1.964], [6.886, 7.009, 6.777], [0.874, 5.997, 7.017], [0.823, 2.056, 4.199], [0.905, 8.794, 8.027], [2.523, 6.564, 9.107], [1.626, 6.652, 1.036], [10.683, 8.246, 2.025], [6.112, 9.713, 7.135], [9.552, 5.628, 2.727], [2.722, 2.774, 2.677], [7.8, 3.262, 7.164], [7.87, 7.206, 3.355], [1.668, 5.526, 4.697], [6.174, 0.013, 1.06], [5.169, 1.731, 2.882], [9.34, 2.062, 5.4], [1.701, 0.241, 9.372], [3.931, 5.227, 0.371], [9.319, 4.445, 8.646], [5.805, 1.268, 7.172], [7.787, 0.919, 2.789], [7.528, 4.986, 5.057], [9.047, 4.362, 0.401], [0.304, 3.399, 1.946], [9.983, 10.047, 9.388], [7.202, 0.146, 8.923], [6.576, 2.529, 4.844], [2.242, 9.09, 1.922], [6.545, 5.222, 1.935], [3.847, 2.308, 5.466], [0.961, 9.863, 4.379], [2.802, 10.885, 6.566], [8.272, 3.546, 3.099], [8.485, 7.111, 0.69]], "P": [[8.35, 3.248, 8.574], [7.618, 10.865, 1.585], [7.195, 7.173, 10.75], [0.426, 5.745, 5.535], [5.935, 0.021, 8.066]], "Si": [[1.175, 2.265, 2.644], [4.428, 7.608, 4.078], [0.801, 9.815, 9.291], [1.161, 8.181, 1.126]]}}, "run_times": ["melt and quench on the learned potential PET-MAD-S 1.6 (with VASP's single points, to correct its pressure), 6 runs (100 to 103 atoms): 6,574 to 7,726 s each on 4 vCPUs (AMD EPYC).", "r²SCAN+rVV10 relaxation in VASP, 6 runs (100 to 103 atoms): 414 to 1,843 s each on 16 vCPUs (AMD EPYC, Intel Xeon).", "r²SCAN response to a field in VASP, 4 runs (101 to 103 atoms): 1,220 to 1,717 s each on 16 vCPUs (AMD EPYC).", "r²SCAN response to a field in VASP (again, by damped steps, as the Born charges had missed their sum rule) (102 atoms): 2,343 s on 16 vCPUs (AMD EPYC).", "r²SCAN+rVV10 force constants in VASP, 4 runs (101 to 103 atoms): 859 to 2,131 s each on 16 vCPUs (AMD EPYC, Intel Xeon).", "r²SCAN+rVV10 elastic constants in VASP, 6 runs (100 to 103 atoms): 1,341 to 2,232 s each on 16 vCPUs (AMD EPYC, Intel Xeon).", "HSE06 levels in VASP, 4 runs (101 to 103 atoms): 95 to 167 s each on 16 vCPUs (AMD EPYC, Intel Xeon).", "r²SCAN optical spectrum in VASP, 4 runs (101 to 103 atoms): 501 to 648 s each on 16 vCPUs (AMD EPYC, Intel Xeon)."]}